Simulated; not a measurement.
{"material": "amorphous Hf₈₉Si₆Ta₅ oxide", "nominal_atomic_percent": {"Hf": 29.42, "O": 66.94, "Si": 1.98, "Ta": 1.65}, "how_its_cells_were_made": "The learned potential PET-MAD-S 1.6 cooled 6 melts of about 100 atoms (starting temperature 4300 to 4400 K) at 94 to 290 K/ps, with its pressure corrected to DFT's, to 45% of their starting temperature, and then to 300 K in a few ps. VASP, in r²SCAN+rVV10 without spin, then relaxed each glass's atoms and volume at 0 K. Springs kept the hot anions from pairing. So fast a quench leaves more disorder than a real glass has, and the composition may really crystallise or unmix.", "cell": "Number 5 of 6. One cell's values scatter about the glass's.", "atoms_in_the_cell": {"Hf": 29, "O": 67, "Si": 2, "Ta": 2}, "structure": {"method": "A learned potential's quench, last relaxed in r²SCAN+rVV10 by our DFT code.", "cubic_cell_side_angstrom": 10.741, "positions_angstrom": {"Hf": [[6.5, 10.37, 5.43], [5.25, 9.46, 1.92], [6.69, 3.05, 5.87], [3.53, 8.51, 7.27], [6.66, 7.16, 7.92], [6.74, 7.01, 0.48], [8.58, 9.51, 2.7], [0.89, 2.86, 6.68], [3.37, 5.27, 7.55], [9.68, 7.73, 9.71], [9.33, 5.11, 7.68], [8.88, 1.16, 7.44], [3.41, 0.74, 5.69], [9.03, 4.48, 0.77], [0.92, 4.32, 3.21], [1.18, 10.6, 8.35], [6.59, 3.93, 9.04], [8.75, 7.35, 5.08], [1.51, 5.02, 10.03], [6.55, 4.89, 3.22], [8.86, 1.9, 3.45], [2.86, 7.78, 10.66], [6.41, 1.72, 1.22], [4.8, 6.6, 5.03], [1.33, 6.54, 5.53], [1.29, 2.08, 0.52], [0.33, 7.25, 2.02], [0.48, 10.16, 5.03], [6.44, 10.14, 9.15]], "O": [[10.05, 5.96, 6.02], [5.22, 6.38, 3.11], [9.9, 0.16, 3.67], [7.68, 3.37, 4.14], [4.64, 3.69, 8.1], [8.08, 1.31, 5.48], [2.34, 3.46, 2.02], [8.17, 2.76, 1.5], [10.24, 5.32, 2.17], [7.01, 8.42, 1.92], [3.18, 5.32, 5.59], [9.48, 7.79, 3.13], [9.13, 9.49, 0.7], [5.49, 9.62, 3.84], [10.47, 0.94, 0.37], [4.65, 9.99, 6.32], [8.9, 6.64, 0.42], [0.67, 8.03, 0.13], [1.25, 1.35, 5.47], [0.94, 4.25, 5.17], [10.61, 5.94, 9.18], [3.26, 7.84, 5.28], [0.16, 8.21, 5.33], [2.54, 9.03, 9.09], [6.71, 7.5, 5.88], [4.87, 7.87, 0.49], [5.63, 4.6, 5.1], [8.52, 4.19, 9.56], [0.14, 1.61, 8.26], [7.47, 8.32, 9.68], [7.3, 4.96, 7.28], [2.77, 3.31, 10.27], [3.16, 6.15, 9.47], [2.15, 0.93, 2.0], [5.45, 1.49, 5.51], [8.32, 0.6, 9.55], [2.06, 6.96, 7.34], [0.18, 3.72, 0.15], [1.91, 6.15, 0.92], [4.76, 6.65, 7.19], [5.36, 3.2, 2.37], [6.22, 5.91, 9.5], [3.37, 2.41, 4.43], [5.59, 2.63, 10.3], [3.16, 9.23, 1.62], [2.26, 0.96, 9.79], [10.55, 2.73, 2.85], [1.42, 6.36, 3.49], [8.09, 9.29, 4.68], [8.74, 7.14, 7.9], [9.62, 3.21, 6.85], [7.07, 5.14, 1.24], [7.49, 0.59, 2.65], [7.35, 10.34, 7.35], [4.7, 0.8, 2.07], [0.84, 9.22, 2.69], [5.3, 8.65, 8.44], [6.21, 10.59, 0.39], [2.57, 10.36, 4.11], [4.82, 0.6, 8.85], [10.2, 10.51, 6.71], [7.94, 5.98, 4.01], [1.61, 4.28, 7.99], [2.87, 1.87, 7.37], [7.16, 2.41, 7.78], [10.3, 9.73, 9.23], [2.12, 10.0, 6.69]], "Si": [[9.52, 10.64, 10.39], [2.17, 10.1, 2.56]], "Ta": [[3.7, 2.32, 2.69], [3.81, 2.11, 9.06]]}}, "density": {"method": "The volume that VASP's r²SCAN+rVV10 gave after the learned potential's quench.", "known_error": "It was 4% from the measured density (root mean square) in 45 oxide glasses and dense films.", "g_per_cm3": 8.93}, "thermal_conductivity": {"method": "Calculated by the harmonic theory of Allen and Feldman, in r²SCAN+rVV10 without spin, by our plane-wave PAW DFT code. That relaxed the cell's atoms again at its volume, to 0.003 eV/Å, and found its force constants by perturbation theory, at 500 eV and Γ. They were interpolated to 4×4×4 wavevectors, with the long-ranged forces of the Born charges. A mode's diffusivity sums its couplings to the others by the heat flux, and we gave that sum's delta function a Gaussian's standard deviation of 1.1 meV, which is four spacings of the lower half of the modes. The modes have Bose–Einstein statistics, and the structure is frozen at every temperature. Anharmonicity, the long free paths of sound waves, any electrons' heat and a film's interfaces are left out.", "known_error": "It usually reads low, and it failed its check on films. For about 55 bulk oxide glasses at room temperature, it gave a median 0.8 of the measured value, and 0.65 to 1.1 for eight in ten. About a quarter of those were measured as diffusivities, which we multiplied by our own heat capacities. For 19 oxide and nitride films the median was 0.8 too, but that range was 0.5 to 1.6, and it predicted the changes between one laboratory's films no better than assuming none. In–Zn and In–Ga–Zn oxides read 0.45 to 0.75, and no oxide of Hf or Zr could be checked. Other temperatures are nearly unchecked, and the cold values can be much lower still, as Si₃N₄'s was at 100 K.", "at_300_k_w_per_m_k": 0.806, "along_x_y_and_z_at_300_k_w_per_m_k": [0.835, 0.828, 0.756], "by_temperature_w_per_m_k": {"100 K": 0.394, "150 K": 0.546, "200 K": 0.662, "250 K": 0.746, "300 K": 0.806, "400 K": 0.882, "500 K": 0.924, "600 K": 0.949}}, "dielectric_response": {"method": "Perturbation theory in r²SCAN+rVV10 by our DFT code, on a shifted 2×2×2 mesh, with the ions' part from the harmonic modes at Γ. One soft mode can dominate that part in a cell.", "known_error": "These weren't themselves checked against measurements. In 356 oxide cells both constants were a median 2% above those of a method in VASP, whose static constant erred by about 25% against measured oxides. That one was 1.6 to 1.8 times too high for five of nine films with much La or Zr, and only 0.4 to 0.6 of the four highest measured constants, those of Nb₂O₅, SrTa₂O₆, LaLuO₃ and a bismuth borate.", "electronic_dielectric_constant": 4.26, "static_dielectric_constant": 18.3, "mean_born_charges_e": {"Hf": 5.05, "O": -2.45, "Si": 3.66, "Ta": 5.38}}, "notes_on_the_results": {"remarks": ["1 of the 6 melts showed Bragg peaks at first, and ended amorphous only when cooled again, faster."]}, "run_times": ["r²SCAN+rVV10 relaxation, perturbation theory with a field and Allen–Feldman sums in our DFT code (100 atoms): 877 s on 16 vCPUs (AMD EPYC)."]}